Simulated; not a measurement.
{"formula": "Ba2PdZn3", "space_group": "Fmmm", "property": "relaxed structure and formation energy", "method": {"name": "r²SCAN", "program": "dft", "known_error": "On alloys and other crystals with few anions or none in our tests, it missed measured formation enthalpies by 0.05 eV per atom and volumes by 1.5% on average. Its competing phases and elements may have used any of our builds. Put on one zero, their energies agreed within 0.13 meV per atom in nine of ten, but about one magnetic run in fifty ended in another state."}, "notes": ["A learned potential took the relaxation's first steps, and DFT finished it. No distortion of lower symmetry was looked for, except any that an order of spins or orbitals brings, so the crystal may be unstable against one.", "The hull is built from a list of measured and predicted phases of these elements, in the same method. Most of those were relaxed by a learned potential and then loosely by DFT, which in a few left the potential's cell as it was.", "In our tests the cohesive energies of 22 transition metals missed by 0.4 eV per atom on average, and a compound carries its elements' errors in proportion.", "The states at the Fermi level are averaged over about 0.1 eV.", "A label such as Ba1 counts that element's sites, in the structure's order.", "The formation energy is relative to bcc Ba, fcc Pd (ferromagnetic in r²SCAN, unlike the real metal; the moments lower that metal by about 10 meV per Pd atom) and hcp Zn.", "Our list of phases has no other structure of this formula, so none was compared."], "values": {"formation_energy_eV_per_atom": -0.357, "energy_above_hull_meV_per_atom": 39, "cohesive_energy_eV_per_atom": 2.46, "band_gap_eV": 0.0, "states_at_fermi_level_per_eV_per_atom": 0.55, "unenhanced_sommerfeld_coefficient_mJ_per_K2_per_mol_of_atoms": 1.3, "density_g_per_cm3": 5.83, "volume_Å3_per_atom": 27.39, "magnetic_order": "none", "dimensions_of_bonding": 3, "is_polar": false, "nearest_neighbours_Å": {"Pd–Zn": 2.58, "Ba–Pd": 3.41, "Ba–Zn": 3.45}, "neighbours": {"Ba1": "8 Zn (4 at 3.45 and 4 at 3.47 Å) and 4 Pd at 3.50 Å", "Ba2": "2 Pd at 3.41 Å and 10 Zn (4 at 3.45, 2 at 3.54 and 4 at 3.56 Å)", "Pd": "3 Zn (1 at 2.58 and 2 at 2.60 Å) and 6 Ba (2 at 3.41 and 4 at 3.50 Å)", "Zn1": "1 Pd at 2.58 Å, 2 Zn at 2.68 Å and 6 Ba (4 at 3.47 and 2 at 3.54 Å)", "Zn2": "1 Pd at 2.60 Å, 2 Zn at 2.66 and 2.68 Å and 6 Ba (4 at 3.45 and 2 at 3.56 Å)"}, "lowest_mixture_of_other_formulas": [{"formula": "BaZn5", "space_group": "Cmcm", "share_of_atoms": 0.4, "formation_energy_eV_per_atom": -0.26, "structure_is_from": "the Materials Project"}, {"formula": "Ba2PdZn", "space_group": "R3m", "share_of_atoms": 0.4, "formation_energy_eV_per_atom": -0.456, "structure_is_from": "OQMD"}, {"formula": "BaPdZn", "space_group": "P6_3/mmc", "share_of_atoms": 0.2, "formation_energy_eV_per_atom": -0.546, "structure_is_from": "OQMD"}], "energy_above_that_mixture_meV_per_atom": 39}, "structure": {"cell": {"a": 9.14, "b": 9.198, "c": 15.636}, "sites": [["Ba", "8f", 0.25, 0.25, 0.25], ["Ba", "8g", 0.2441, 0, 0], ["Pd", "8i", 0, 0, 0.165], ["Zn", "8i", 0, 0, 0.33], ["Zn", "16m", 0, 0.2472, 0.085]], "relaxed_in": "r²SCAN", "before_relaxation": {"source": "a calculated one from the Alexandria database", "space_group": "Fmmm", "cell": {"a": 9.174, "b": 9.275, "c": 15.88}, "sites": [["Ba", "8f", 0.25, 0.25, 0.25], ["Ba", "8g", 0.2442, 0, 0], ["Pd", "8i", 0, 0, 0.1656], ["Zn", "8i", 0, 0, 0.3297], ["Zn", "16m", 0, 0.2468, 0.0849]]}}, "notes_on_the_results": {"notes": ["The relaxed crystal is itself among the listed phases, one from Alexandria.", "No lower state came from starting with parallel spins."]}, "run_times": {"relaxation_and_ground_state": ["The learned potential PET-MAD, first guess at the structure, which DFT may not use (12 atoms): 13 s on 4 vCPUs (AMD EPYC).", "r²SCAN single point, 3 runs (12 atoms): from 16 s (128 k-points, light settings) to 25 s (256 k-points) on 4 vCPUs (AMD EPYC), summing to 61 s.", "r²SCAN single point, 2 runs (12 atoms, 128 k-points, spin-polarised, light settings): 9 to 14 s each on 16 vCPUs (AMD EPYC).", "r²SCAN relaxation (12 atoms, 128 k-points, 5 steps): 13 s on 16 vCPUs (AMD EPYC).", "r²SCAN single point with band energies (12 atoms, 147 k-points, bands at 110 k-points): 24 s on 16 vCPUs (AMD EPYC).", "Together these used 21 vCPU-minutes."]}}